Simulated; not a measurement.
{"formula": "MnO", "space_group": "Fm-3m", "property": "relaxed structure and ground state", "method": {"name": "r²SCAN+D4", "program": "dft", "in_general": "The crystal is relaxed with density functional theory in a plane-wave PAW code, using r²SCAN+D4, with spin. That is r²SCAN, a meta-GGA functional, with the D4 correction for dispersion forces. DFT starts from a learned potential's guess (PET-MAD or PET-OMat) where that lies near the starting structure, and from the starting structure too where the guess goes far. A few collinear magnetic orders are tried wherever a moment survives, and the relaxation keeps the starting symmetry unless such an order lowers it. All this is at 0 K, for perfectly ordered crystals, without zero-point energy, spin–orbit coupling or a Hubbard U. D4 adds an attraction between pairs of atoms, whose strength goes by their elements, their numbers of neighbours and their estimated charges, and a term for triples. For many elements the pairs' strength can change abruptly with the number of neighbours, which put steps of up to 40 meV per atom in the energies of their measured crystals as we scaled the cells. Such steps turned up with Be, Na, Mg, K, Ca, Cr, Mn, Fe, Co, Ni, Rb, Sr, Tc, Ru, Pd, In, Sn, Cs, Ba, Eu, Re, Os, Tl and Pb, though seldom with some of them. Smaller ones, of up to about 7 meV per atom, also turned up with some of the other elements, most often Mo and W."}, "notes": ["The dispersion term of r²SCAN+D4 can change abruptly with an atom's number of neighbours. As we scaled measured crystals' cells, this put steps of up to 36 meV per atom in the energies of some with Mn. We didn't check this crystal or its elements' references for such a step. One could make its cell and energy wrong."], "structure": {"cell": {"a": 4.403}, "sites": [["Mn", "4a", 0, 0, 0], ["O", "4b", 0.5, 0.5, 0.5]], "relaxed_in": "r²SCAN+D4", "starting_structure": "a measured one from the Crystallography Open Database", "before_relaxation": {"space_group": "Fm-3m", "cell": {"a": 4.446}, "sites": [["Mn", "4a", 0, 0, 0], ["O", "4b", 0.5, 0.5, 0.5]]}}, "values": {"volume_Å3_per_atom": 10.67, "density_g_per_cm3": 5.52, "formation_energy_eV_per_atom": -1.945, "band_gap_eV": 1.72, "least_direct_gap_eV": 2.36, "magnetic_order": "antiferromagnetic", "net_spin_moment_μB_per_formula_unit": 0.0, "largest_atomic_spin_moment_μB": 4.17}, "measured": ["Measured at an unlisted temperature: a = 4.446 Å (Zhang, Physics and Chemistry of Minerals, 1999; COD 9006658). The relaxed volume is 2.9% smaller."], "notes_on_the_results": {"notes": ["Relaxed MnO: space group Fm-3m, 2 atoms in the primitive cell, 10.67 Å³ per atom, 5.52 g/cm³", "Neighbours: Mn has 6 O at 2.20 Å [MnO₆ octahedron]. O has 6 Mn at 2.20 Å. The shortest Mn–Mn distance is 3.11 Å.", "Formation energy: −1.945 eV per atom, from antiferromagnetic δ-Mn (space group Im-3m, not its usual form) and O₂ molecules.", "Magnetism: antiferromagnetic, with no net moment. Spins are opposed in half of the Mn–Mn pairs at 3.11 Å and in all at 4.40 Å. The spins form alternating (111) layers, 2.5 Å apart. The pairs that O bridges at over 140° are Mn–O–Mn at 4.40 Å (180°), all opposed. The moments within atomic spheres, whose radii are about 0.4 of each atom's shortest bond and so grow with it, are Mn ±4.17 μB.", "This is the lowest state found from six collinear starts. On the structure relaxed from parallel spins, rougher runs with fewer k-points give the states these energies in meV per Mn, by the share of Mn–Mn pairs that are opposed: this order (half at 3.14 Å and all at 4.44 Å), −109; 2/3 at 3.14 Å and 1/3 at 4.44 Å, −84; 1/4 at 3.14 Å and half at 4.44 Å, −60; 2/3 at 3.14 Å and none at 4.44 Å, −57; parallel, 0. With each relaxed and with the full k-points, this state lies 121 meV per Mn below parallel spins. The list leaves out further states, from −55 up. In the list, the state at 0 is a metal.", "This order strains the crystal by up to 2.0%, which is averaged out in the structure above.", "Band gap (r²SCAN+D4): 1.72 eV, indirect. The least direct gap is 2.36 eV. That is in the zone of the magnetic cell, which is twice as large as the crystal's primitive cell and folds its bands."]}, "run_times": {"this_calculation": ["r²SCAN+D4 single point, 10 runs (spin-polarised): from 2 s (2 atoms, 7×7×7 k-mesh) to 35 s (8 atoms, 256 k-points, light settings) on 4 vCPUs (Intel Xeon), summing to 2.0 min.", "r²SCAN+D4 relaxation, 3 runs (spin-polarised): from 12 s (2 atoms, 16×16×16 k-mesh, 4 steps) to 28 s (4 atoms, 256 k-points, 5 steps) on 4 vCPUs (Intel Xeon), summing to 61 s.", "r²SCAN+D4 single point with band energies, 2 runs (4 atoms, 864 k-points, spin-polarised): 4 s (bands at 37 k-points) and 5 s (bands at 150 k-points) on 4 vCPUs (Intel Xeon).", "Together these used 13 vCPU-minutes."]}}